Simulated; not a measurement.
{"material": "amorphous Ti₀.₇Si₀.₃O₁.₂₂N₀.₅₂ on 4H-SiC", "family": "amorphous insulators on GaN and silicon carbide", "design": {"channel": "4H-SiC", "host": "Ti", "guest": "Si", "share": 0.3, "nitrogen": 0.3}, "what": "one periodic stack of amorphous Ti₀.₇Si₀.₃O₁.₂₂N₀.₅₂ and 4H-SiC(0001), with two interfaces", "formula": "Ti28C120H24N24O56Si132", "method": "Quenched from the melt with the learned potential PET-MAD, and partly relaxed in r²SCAN with the channel's inner planes held. The barriers use this stack's line-up, HSE06 edges for the channel, and dielectric-dependent PBE0 edges for the vibrating glass. The channel is two mirrored halves, whose backs are capped with hydrogen and face each other across a gap.", "check_against_measurements": {"summary": "Barriers for holes were compared with 18 photoemission values from three groups, mostly of simple oxides on GaN. A change of insulator within one group's values was 0.63 eV off, against 1.03 eV for predicting no change, but among the metal oxides alone it was hardly better than predicting no change. Barriers for electrons failed the same check (1.6 eV off, no better than no change), and oxynitrides, the interface's own dipole and the other properties are unchecked.", "properties": {"barrier for holes": {"bar": "missed, with an error in a change of 0.63 eV, where 0.5 was allowed and predicting no change gives 1.03", "least_change_taken_as_resolved": "0.65 eV"}}, "failed": {"barrier for electrons": "an error in a change of 1.63 eV, against a bar of 0.50 and 1.60 for predicting no change"}}, "known_limit": "Against 12 measured cases on GaN and SiC, ten of this method's conduction edges were within about 0.8 eV, as often high as low. MgO's was about 3 eV too low, and that of an oxide of Al and Ti 1.5 eV too high. So a change in the barrier for electrons between insulators was no better than predicting none.", "caveats": ["By our own rule, a cell is partly crystallised if its cations' strongest Bragg peak is over half a perfect crystal's. Glassy ones have 0.15 to 0.4 of it, and some lie between.", "The hybrid's gaps of these glasses can miss those of real films by about 2 eV either way. Silica's is 9.9 eV against a measured 8.9 (Afanas'ev and Stesmans, 2000), and MgO's barriers on GaN are 2.3 eV for holes and 0.1 for electrons, against a measured 1.2 and 2.8 (Supardan and colleagues, 2019)."], "quench_ps": 14.1, "partly_crystallised": false, "strongest_bragg_peak_of_the_cations": 0.26, "barriers_ev": {"electrons": -0.546, "holes": 1.325}, "r2scan_gap_at_one_k_point_ev": 1.508, "largest_force_left_ev_angstrom": 0.079, "structure_from_learned_potential": {"lattice_angstrom": [[9.228, 5.328, 0.0], [-9.228, 5.328, 0.0], [0.0, 0.0, 45.24]], "sites_fractional": [["Si", 0.9945, 0.4969, 0.6068], ["Si", 0.1584, 0.8304, 0.606], ["Si", 0.9986, 0.9973, 0.6071], ["Si", 0.1654, 0.3322, 0.6065], ["Si", 0.3305, 0.6671, 0.6057], ["Si", 0.3302, 0.1673, 0.6057], ["Si", 0.4962, 0.4997, 0.6065], ["Si", 0.6605, 0.8323, 0.6055], ["Si", 0.4957, 0.9994, 0.6052], ["Si", 0.6632, 0.332, 0.6062], ["Si", 0.8265, 0.6685, 0.6071], ["Si", 0.8297, 0.1665, 0.6053], ["C", 0.162, 0.6647, 0.593], ["C", 0.3279, 0.9981, 0.5924], ["C", 0.1625, 0.1648, 0.5923], ["C", 0.3304, 0.5001, 0.5923], ["C", 0.4961, 0.8337, 0.5914], ["C", 0.4982, 0.3342, 0.5919], ["C", 0.6614, 0.6658, 0.592], ["C", 0.8314, 0.9989, 0.5932], ["C", 0.6629, 0.1654, 0.5914], ["C", 0.8299, 0.5012, 0.593], ["C", 0.9947, 0.8315, 0.5914], ["C", 0.9987, 0.333, 0.5923], ["Si", 0.1655, 0.6661, 0.5505], ["Si", 0.3322, 0.9996, 0.5504], ["Si", 0.1656, 0.1661, 0.5504], ["Si", 0.3329, 0.5, 0.5504], ["Si", 0.4994, 0.8334, 0.5499], ["Si", 0.4999, 0.3338, 0.5503], ["Si", 0.6658, 0.6662, 0.5503], ["Si", 0.8333, 0.9997, 0.5506], ["Si", 0.6659, 0.1665, 0.55], ["Si", 0.8327, 0.5005, 0.5508], ["Si", 0.999, 0.833, 0.5502], ["Si", 0.0001, 0.3335, 0.5504], ["C", 0.1667, 0.5, 0.5363], ["C", 0.3333, 0.8333, 0.5363], ["C", 0.1667, 1.0, 0.5363], ["C", 0.3333, 0.3333, 0.5363], ["C", 0.5, 0.6667, 0.5363], ["C", 0.5, 0.1667, 0.5363], ["C", 0.6667, 0.5, 0.5363], ["C", 0.8333, 0.8333, 0.5363], ["C", 0.6667, 1.0, 0.5363], ["C", 0.8333, 0.3333, 0.5363], ["C", 0.0, 0.6667, 0.5363], ["C", 0.0, 0.1667, 0.5363], ["Si", 0.1667, 0.5, 0.4944], ["Si", 0.3333, 0.8333, 0.4944], ["Si", 0.1667, 1.0, 0.4944], ["Si", 0.3333, 0.3333, 0.4944], ["Si", 0.5, 0.6667, 0.4944], ["Si", 0.5, 0.1667, 0.4944], ["Si", 0.6667, 0.5, 0.4944], ["Si", 0.8333, 0.8333, 0.4944], ["Si", 0.6667, 1.0, 0.4944], ["Si", 0.8333, 0.3333, 0.4944], ["Si", 0.0, 0.6667, 0.4944], ["Si", 0.0, 0.1667, 0.4944], ["C", 0.1667, 0.6667, 0.4805], ["C", 0.3333, 0.0, 0.4805], ["C", 0.1667, 0.1667, 0.4805], ["C", 0.3333, 0.5, 0.4805], ["C", 0.5, 0.8333, 0.4805], ["C", 0.5, 0.3333, 0.4805], ["C", 0.6667, 0.6667, 0.4805], ["C", 0.8333, 0.0, 0.4805], ["C", 0.6667, 0.1667, 0.4805], ["C", 0.8333, 0.5, 0.4805], ["C", 0.0, 0.8333, 0.4805], ["C", 0.0, 0.3333, 0.4805], ["Si", 0.1667, 0.6667, 0.4388], ["Si", 0.3333, 0.0, 0.4388], ["Si", 0.1667, 0.1667, 0.4388], ["Si", 0.3333, 0.5, 0.4388], ["Si", 0.5, 0.8333, 0.4388], ["Si", 0.5, 0.3333, 0.4388], ["Si", 0.6667, 0.6667, 0.4388], ["Si", 0.8333, 0.0, 0.4388], ["Si", 0.6667, 0.1667, 0.4388], ["Si", 0.8333, 0.5, 0.4388], ["Si", 0.0, 0.8333, 0.4388], ["Si", 0.0, 0.3333, 0.4388], ["C", 1.0, 0.5, 0.425], ["C", 0.1667, 0.8333, 0.425], ["C", 0.0, 0.0, 0.425], ["C", 0.1667, 0.3333, 0.425], ["C", 0.3333, 0.6667, 0.425], ["C", 0.3333, 0.1667, 0.425], ["C", 0.5, 0.5, 0.425], ["C", 0.6667, 0.8333, 0.425], ["C", 0.5, 1.0, 0.425], ["C", 0.6667, 0.3333, 0.425], ["C", 0.8333, 0.6667, 0.425], ["C", 0.8333, 0.1667, 0.425], ["Si", 1.0, 0.5, 0.3831], ["Si", 0.1667, 0.8333, 0.3831], ["Si", 0.0, 0.0, 0.3831], ["Si", 0.1667, 0.3333, 0.3831], ["Si", 0.3333, 0.6667, 0.3831], ["Si", 0.3333, 0.1667, 0.3831], ["Si", 0.5, 0.5, 0.3831], ["Si", 0.6667, 0.8333, 0.3831], ["Si", 0.5, 1.0, 0.3831], ["Si", 0.6667, 0.3333, 0.3831], ["Si", 0.8333, 0.6667, 0.3831], ["Si", 0.8333, 0.1667, 0.3831], ["C", 0.1667, 0.6667, 0.3692], ["C", 0.3333, 0.0, 0.3692], ["C", 0.1667, 0.1667, 0.3692], ["C", 0.3333, 0.5, 0.3692], ["C", 0.5, 0.8333, 0.3692], ["C", 0.5, 0.3333, 0.3692], ["C", 0.6667, 0.6667, 0.3692], ["C", 0.8333, 0.0, 0.3692], ["C", 0.6667, 0.1667, 0.3692], ["C", 0.8333, 0.5, 0.3692], ["C", 0.0, 0.8333, 0.3692], ["C", 0.0, 0.3333, 0.3692], ["H", 0.1667, 0.6667, 0.3455], ["H", 0.3333, 0.0, 0.3455], ["H", 0.1667, 0.1667, 0.3455], ["H", 0.3333, 0.5, 0.3455], ["H", 0.5, 0.8333, 0.3455], ["H", 0.5, 0.3333, 0.3455], ["H", 0.6667, 0.6667, 0.3455], ["H", 0.8333, 0.0, 0.3455], ["H", 0.6667, 0.1667, 0.3455], ["H", 0.8333, 0.5, 0.3455], ["H", 0.0, 0.8333, 0.3455], ["H", 0.0, 0.3333, 0.3455], ["Si", 0.999, 0.5049, 0.0013], ["Si", 0.1679, 0.8358, 0.0029], ["Si", 0.0063, 0.0063, 0.9974], ["Si", 0.1651, 0.3418, 0.0006], ["Si", 0.3325, 0.6701, 0.0008], ["Si", 0.333, 0.1705, 0.0004], ["Si", 0.5001, 0.5036, 0.9959], ["Si", 0.6685, 0.8372, 0.9993], ["Si", 0.4979, 0.0026, 0.0012], ["Si", 0.6688, 0.3318, 0.9976], ["Si", 0.8362, 0.6698, 0.9995], ["Si", 0.8284, 0.1654, 0.0018], ["C", 0.1673, 0.6681, 0.0159], ["C", 0.3331, 0.0044, 0.0151], ["C", 0.1667, 0.1727, 0.0132], ["C", 0.3362, 0.5035, 0.0136], ["C", 0.5007, 0.8359, 0.0138], ["C", 0.5029, 0.3377, 0.0114], ["C", 0.6669, 0.6677, 0.012], ["C", 0.8372, 0.0015, 0.0133], ["C", 0.6641, 0.1675, 0.0147], ["C", 0.831, 0.501, 0.0136], ["C", 0.0001, 0.8381, 0.0139], ["C", 0.9961, 0.3352, 0.0143], ["Si", 0.1669, 0.6666, 0.0566], ["Si", 0.3335, 0.001, 0.0562], ["Si", 0.1662, 0.1674, 0.0553], ["Si", 0.3345, 0.5006, 0.0554], ["Si", 0.5001, 0.8336, 0.0556], ["Si", 0.5011, 0.3349, 0.0545], ["Si", 0.6663, 0.6663, 0.0547], ["Si", 0.8345, 0.9998, 0.0553], ["Si", 0.6661, 0.1671, 0.056], ["Si", 0.8325, 0.4999, 0.0554], ["Si", 0.9994, 0.8345, 0.0556], ["Si", 0.9994, 0.3338, 0.0559], ["C", 0.1667, 0.5, 0.0694], ["C", 0.3333, 0.8333, 0.0694], ["C", 0.1667, 1.0, 0.0694], ["C", 0.3333, 0.3333, 0.0694], ["C", 0.5, 0.6667, 0.0694], ["C", 0.5, 0.1667, 0.0694], ["C", 0.6667, 0.5, 0.0694], ["C", 0.8333, 0.8333, 0.0694], ["C", 0.6667, 1.0, 0.0694], ["C", 0.8333, 0.3333, 0.0694], ["C", 0.0, 0.6667, 0.0694], ["C", 0.0, 0.1667, 0.0694], ["Si", 0.1667, 0.5, 0.1113], ["Si", 0.3333, 0.8333, 0.1113], ["Si", 0.1667, 1.0, 0.1113], ["Si", 0.3333, 0.3333, 0.1113], ["Si", 0.5, 0.6667, 0.1113], ["Si", 0.5, 0.1667, 0.1113], ["Si", 0.6667, 0.5, 0.1113], ["Si", 0.8333, 0.8333, 0.1113], ["Si", 0.6667, 1.0, 0.1113], ["Si", 0.8333, 0.3333, 0.1113], ["Si", 0.0, 0.6667, 0.1113], ["Si", 0.0, 0.1667, 0.1113], ["C", 0.1667, 0.6667, 0.1253], ["C", 0.3333, 0.0, 0.1253], ["C", 0.1667, 0.1667, 0.1253], ["C", 0.3333, 0.5, 0.1253], ["C", 0.5, 0.8333, 0.1253], ["C", 0.5, 0.3333, 0.1253], ["C", 0.6667, 0.6667, 0.1253], ["C", 0.8333, 0.0, 0.1253], ["C", 0.6667, 0.1667, 0.1253], ["C", 0.8333, 0.5, 0.1253], ["C", 0.0, 0.8333, 0.1253], ["C", 0.0, 0.3333, 0.1253], ["Si", 0.1667, 0.6667, 0.167], ["Si", 0.3333, 0.0, 0.167], ["Si", 0.1667, 0.1667, 0.167], ["Si", 0.3333, 0.5, 0.167], ["Si", 0.5, 0.8333, 0.167], ["Si", 0.5, 0.3333, 0.167], ["Si", 0.6667, 0.6667, 0.167], ["Si", 0.8333, 0.0, 0.167], ["Si", 0.6667, 0.1667, 0.167], ["Si", 0.8333, 0.5, 0.167], ["Si", 0.0, 0.8333, 0.167], ["Si", 0.0, 0.3333, 0.167], ["C", 1.0, 0.5, 0.1808], ["C", 0.1667, 0.8333, 0.1808], ["C", 0.0, 0.0, 0.1808], ["C", 0.1667, 0.3333, 0.1808], ["C", 0.3333, 0.6667, 0.1808], ["C", 0.3333, 0.1667, 0.1808], ["C", 0.5, 0.5, 0.1808], ["C", 0.6667, 0.8333, 0.1808], ["C", 0.5, 1.0, 0.1808], ["C", 0.6667, 0.3333, 0.1808], ["C", 0.8333, 0.6667, 0.1808], ["C", 0.8333, 0.1667, 0.1808], ["Si", 1.0, 0.5, 0.2226], ["Si", 0.1667, 0.8333, 0.2226], ["Si", 0.0, 0.0, 0.2226], ["Si", 0.1667, 0.3333, 0.2226], ["Si", 0.3333, 0.6667, 0.2226], ["Si", 0.3333, 0.1667, 0.2226], ["Si", 0.5, 0.5, 0.2226], ["Si", 0.6667, 0.8333, 0.2226], ["Si", 0.5, 1.0, 0.2226], ["Si", 0.6667, 0.3333, 0.2226], ["Si", 0.8333, 0.6667, 0.2226], ["Si", 0.8333, 0.1667, 0.2226], ["C", 0.1667, 0.6667, 0.2366], ["C", 0.3333, 0.0, 0.2366], ["C", 0.1667, 0.1667, 0.2366], ["C", 0.3333, 0.5, 0.2366], ["C", 0.5, 0.8333, 0.2366], ["C", 0.5, 0.3333, 0.2366], ["C", 0.6667, 0.6667, 0.2366], ["C", 0.8333, 0.0, 0.2366], ["C", 0.6667, 0.1667, 0.2366], ["C", 0.8333, 0.5, 0.2366], ["C", 0.0, 0.8333, 0.2366], ["C", 0.0, 0.3333, 0.2366], ["H", 0.1667, 0.6667, 0.2602], ["H", 0.3333, 0.0, 0.2602], ["H", 0.1667, 0.1667, 0.2602], ["H", 0.3333, 0.5, 0.2602], ["H", 0.5, 0.8333, 0.2602], ["H", 0.5, 0.3333, 0.2602], ["H", 0.6667, 0.6667, 0.2602], ["H", 0.8333, 0.0, 0.2602], ["H", 0.6667, 0.1667, 0.2602], ["H", 0.8333, 0.5, 0.2602], ["H", 0.0, 0.8333, 0.2602], ["H", 0.0, 0.3333, 0.2602], ["O", 0.828, 0.178, 0.6413], ["O", 0.2646, 0.2557, 0.7601], ["O", 0.0813, 0.4775, 0.7312], ["Ti", 0.3712, 0.2347, 0.7257], ["N", 0.1623, 0.8241, 0.9656], ["N", 0.128, 0.4874, 0.9124], ["Ti", 0.6377, 0.6657, 0.6648], ["Ti", 0.151, 0.6521, 0.8313], ["N", 0.2696, 0.0352, 0.7977], ["Ti", 0.5018, 0.1798, 0.6639], ["Ti", 0.8198, 0.5651, 0.7905], ["N", 0.0216, 0.0243, 0.9578], ["Si", 0.1396, 0.8725, 0.8925], ["Si", 0.5628, 0.0821, 0.729], ["N", 0.3216, 0.6637, 0.962], ["O", 0.5212, 0.689, 0.7544], ["O", 0.1171, 0.4862, 0.8145], ["Ti", 0.4273, 0.4218, 0.9165], ["Ti", 0.2311, 0.9055, 0.7158], ["Ti", 0.0338, 0.2969, 0.832], ["N", 0.3427, 0.1825, 0.6433], ["O", 0.7546, 0.6815, 0.8059], ["O", 0.0423, 0.9305, 0.8771], ["Si", 0.3848, 0.8207, 0.8745], ["O", 0.153, 0.7822, 0.7504], ["Ti", 0.1141, 0.5897, 0.7693], ["O", 0.2429, 0.8465, 0.8673], ["N", 0.0282, 0.6749, 0.8023], ["O", 0.6394, 0.8238, 0.6417], ["O", 0.8639, 0.6714, 0.9633], ["O", 0.7743, 0.9346, 0.7865], ["Ti", 0.3277, 0.8977, 0.9404], ["O", 0.7012, 0.6186, 0.702], ["Si", 0.702, 0.4912, 0.7231], ["O", 0.3924, 0.8189, 0.9105], ["O", 0.0061, 0.9796, 0.6437], ["O", 0.849, 0.4188, 0.9077], ["O", 0.0112, 0.8178, 0.6936], ["O", 0.3756, 0.4199, 0.8163], ["O", 0.3289, 0.6695, 0.8563], ["O", 0.0236, 0.5572, 0.8621], ["O", 0.4885, 0.9965, 0.642], ["O", 0.2447, 0.0706, 0.7027], ["O", 0.8059, 0.1469, 0.966], ["O", 0.7707, 0.8897, 0.73], ["Ti", 0.0836, 0.875, 0.7865], ["Ti", 0.7318, 0.2519, 0.7927], ["Si", 0.1594, 0.5121, 0.9493], ["N", 0.4018, 0.0588, 0.7418], ["O", 0.4785, 0.9994, 0.9651], ["N", 0.4949, 0.5178, 0.9571], ["Ti", 0.096, 0.3, 0.8994], ["O", 0.951, 0.1682, 0.8672], ["Si", 0.8846, 0.0058, 0.7579], ["O", 0.5384, 0.7086, 0.8179], ["N", 0.671, 0.8444, 0.9613], ["O", 0.995, 0.8961, 0.8182], ["O", 0.5585, 0.0773, 0.7979], ["O", 0.5422, 0.9399, 0.8628], ["O", 0.3368, 0.6825, 0.642], ["N", 0.5369, 0.747, 0.693], ["Ti", 0.3861, 0.9643, 0.7814], ["Ti", 0.7747, 0.2585, 0.9321], ["O", 0.1853, 0.3321, 0.6425], ["O", 0.3212, 0.1671, 0.9644], ["Ti", 0.4981, 0.692, 0.9423], ["O", 0.687, 0.3843, 0.8054], ["N", 0.31, 0.7489, 0.7923], ["O", 0.2592, 0.3272, 0.707], ["O", 0.556, 0.3781, 0.7407], ["Si", 0.5877, 0.8054, 0.7275], ["O", 0.7912, 0.4203, 0.707], ["Ti", 0.8853, 0.3329, 0.7295], ["O", 0.7607, 0.9226, 0.9058], ["Ti", 0.403, 0.6394, 0.7865], ["N", 0.8244, 0.694, 0.6453], ["N", 0.9942, 0.9297, 0.7554], ["O", 0.9344, 0.2013, 0.9221], ["Ti", 0.7312, 0.0145, 0.8756], ["N", 0.0139, 0.5257, 0.9629], ["O", 0.13, 0.8202, 0.6422], ["Si", 0.7159, 0.8096, 0.8134], ["N", 0.8184, 0.6156, 0.7493], ["O", 0.8469, 0.2375, 0.82], ["O", 0.7003, 0.2027, 0.7488], ["O", 0.6734, 0.1244, 0.9068], ["N", 0.6642, 0.3133, 0.6442], ["Ti", 0.9797, 0.0026, 0.8466], ["N", 0.966, 0.1867, 0.7496], ["Ti", 0.8397, 0.0088, 0.942], ["Ti", 0.3908, 0.5068, 0.8523], ["O", 0.1985, 0.3855, 0.8618], ["O", 0.238, 0.4903, 0.7685], ["O", 0.1568, 0.3711, 0.9651], ["O", 0.3248, 0.8444, 0.6928], ["O", 0.4326, 0.5878, 0.907], ["Ti", 0.8846, 0.7824, 0.7271], ["N", 0.7772, 0.9088, 0.8455], ["O", 0.9051, 0.4341, 0.772], ["O", 0.978, 0.4762, 0.6431], ["O", 0.4787, 0.3088, 0.6897], ["N", 0.0483, 0.7065, 0.9124], ["Ti", 0.4533, 0.8244, 0.6671], ["N", 0.2323, 0.258, 0.9179], ["O", 0.9051, 0.2631, 0.6955], ["N", 0.4934, 0.504, 0.6454], ["O", 0.6802, 0.3153, 0.962], ["N", 0.2458, 0.999, 0.9182], ["N", 0.0953, 0.1758, 0.8172], ["Si", 0.0118, 0.6823, 0.9499], ["Ti", 0.331, 0.3299, 0.6648], ["Ti", 0.1523, 0.3362, 0.7395], ["O", 0.473, 0.4285, 0.8752], ["Si", 0.1938, 0.1042, 0.9389], ["O", 0.5527, 0.9298, 0.7385], ["Ti", 0.8368, 0.3236, 0.6638], ["Si", 0.01, 0.54, 0.8974], ["O", 0.5892, 0.1168, 0.6943], ["Ti", 0.2707, 0.2241, 0.7999], ["Si", 0.9925, 0.8276, 0.6571]]}, "structure_after_r2scan": {"lattice_angstrom": [[9.228, 5.328, 0.0], [-9.228, 5.328, 0.0], [0.0, 0.0, 45.24]], "sites_fractional": [["Si", 0.9959, 0.4952, 0.6066], ["Si", 0.161, 0.8296, 0.6055], ["Si", 0.0011, 0.9969, 0.6067], ["Si", 0.1685, 0.3315, 0.6065], ["Si", 0.332, 0.666, 0.6056], ["Si", 0.3327, 0.1661, 0.6056], ["Si", 0.4987, 0.499, 0.6065], ["Si", 0.6623, 0.8312, 0.605], ["Si", 0.4984, 0.9984, 0.6048], ["Si", 0.6658, 0.331, 0.6057], ["Si", 0.8298, 0.6684, 0.6067], ["Si", 0.832, 0.1653, 0.6052], ["C", 0.1635, 0.6634, 0.5929], ["C", 0.3302, 0.9971, 0.5923], ["C", 0.1647, 0.1643, 0.5922], ["C", 0.3326, 0.4997, 0.5923], ["C", 0.4977, 0.8325, 0.5912], ["C", 0.5, 0.3334, 0.5919], ["C", 0.6638, 0.6652, 0.5919], ["C", 0.8333, 0.9979, 0.5932], ["C", 0.6653, 0.1645, 0.5912], ["C", 0.832, 0.5006, 0.5929], ["C", 0.9974, 0.8314, 0.5911], ["C", 0.001, 0.3319, 0.5924], ["Si", 0.1657, 0.6657, 0.5505], ["Si", 0.3325, 0.9995, 0.5503], ["Si", 0.1661, 0.1659, 0.5504], ["Si", 0.3333, 0.4999, 0.5504], ["Si", 0.4996, 0.8332, 0.5498], ["Si", 0.5003, 0.3337, 0.5503], ["Si", 0.666, 0.6659, 0.5502], ["Si", 0.8336, 0.9995, 0.5506], ["Si", 0.6663, 0.1663, 0.5499], ["Si", 0.833, 0.5004, 0.5506], ["Si", 0.9993, 0.8329, 0.55], ["Si", 0.0006, 0.3333, 0.5505], ["C", 0.1667, 0.5, 0.5363], ["C", 0.3333, 0.8333, 0.5363], ["C", 0.1667, 1.0, 0.5363], ["C", 0.3333, 0.3333, 0.5363], ["C", 0.5, 0.6667, 0.5363], ["C", 0.5, 0.1667, 0.5363], ["C", 0.6667, 0.5, 0.5363], ["C", 0.8333, 0.8333, 0.5363], ["C", 0.6667, 1.0, 0.5363], ["C", 0.8333, 0.3333, 0.5363], ["C", 0.0, 0.6667, 0.5363], ["C", 0.0, 0.1667, 0.5363], ["Si", 0.1667, 0.5, 0.4944], ["Si", 0.3333, 0.8333, 0.4944], ["Si", 0.1667, 1.0, 0.4944], ["Si", 0.3333, 0.3333, 0.4944], ["Si", 0.5, 0.6667, 0.4944], ["Si", 0.5, 0.1667, 0.4944], ["Si", 0.6667, 0.5, 0.4944], ["Si", 0.8333, 0.8333, 0.4944], ["Si", 0.6667, 1.0, 0.4944], ["Si", 0.8333, 0.3333, 0.4944], ["Si", 0.0, 0.6667, 0.4944], ["Si", 0.0, 0.1667, 0.4944], ["C", 0.1667, 0.6667, 0.4805], ["C", 0.3333, 0.0, 0.4805], ["C", 0.1667, 0.1667, 0.4805], ["C", 0.3333, 0.5, 0.4805], ["C", 0.5, 0.8333, 0.4805], ["C", 0.5, 0.3333, 0.4805], ["C", 0.6667, 0.6667, 0.4805], ["C", 0.8333, 0.0, 0.4805], ["C", 0.6667, 0.1667, 0.4805], ["C", 0.8333, 0.5, 0.4805], ["C", 0.0, 0.8333, 0.4805], ["C", 0.0, 0.3333, 0.4805], ["Si", 0.1667, 0.6667, 0.4388], ["Si", 0.3333, 0.0, 0.4388], ["Si", 0.1667, 0.1667, 0.4388], ["Si", 0.3333, 0.5, 0.4388], ["Si", 0.5, 0.8333, 0.4388], ["Si", 0.5, 0.3333, 0.4388], ["Si", 0.6667, 0.6667, 0.4388], ["Si", 0.8333, 0.0, 0.4388], ["Si", 0.6667, 0.1667, 0.4388], ["Si", 0.8333, 0.5, 0.4388], ["Si", 0.0, 0.8333, 0.4388], ["Si", 0.0, 0.3333, 0.4388], ["C", 1.0, 0.5, 0.425], ["C", 0.1667, 0.8333, 0.425], ["C", 0.0, 0.0, 0.425], ["C", 0.1667, 0.3333, 0.425], ["C", 0.3333, 0.6667, 0.425], ["C", 0.3333, 0.1667, 0.425], ["C", 0.5, 0.5, 0.425], ["C", 0.6667, 0.8333, 0.425], ["C", 0.5, 1.0, 0.425], ["C", 0.6667, 0.3333, 0.425], ["C", 0.8333, 0.6667, 0.425], ["C", 0.8333, 0.1667, 0.425], ["Si", 1.0, 0.5, 0.3831], ["Si", 0.1667, 0.8333, 0.3831], ["Si", 0.0, 0.0, 0.3831], ["Si", 0.1667, 0.3333, 0.3831], ["Si", 0.3333, 0.6667, 0.3831], ["Si", 0.3333, 0.1667, 0.3831], ["Si", 0.5, 0.5, 0.3831], ["Si", 0.6667, 0.8333, 0.3831], ["Si", 0.5, 1.0, 0.3831], ["Si", 0.6667, 0.3333, 0.3831], ["Si", 0.8333, 0.6667, 0.3831], ["Si", 0.8333, 0.1667, 0.3831], ["C", 0.1667, 0.6667, 0.3692], ["C", 0.3333, 0.0, 0.3692], ["C", 0.1667, 0.1667, 0.3692], ["C", 0.3333, 0.5, 0.3692], ["C", 0.5, 0.8333, 0.3692], ["C", 0.5, 0.3333, 0.3692], ["C", 0.6667, 0.6667, 0.3692], ["C", 0.8333, 0.0, 0.3692], ["C", 0.6667, 0.1667, 0.3692], ["C", 0.8333, 0.5, 0.3692], ["C", 0.0, 0.8333, 0.3692], ["C", 0.0, 0.3333, 0.3692], ["H", 0.1667, 0.6667, 0.3455], ["H", 0.3333, 0.0, 0.3455], ["H", 0.1667, 0.1667, 0.3455], ["H", 0.3333, 0.5, 0.3455], ["H", 0.5, 0.8333, 0.3455], ["H", 0.5, 0.3333, 0.3455], ["H", 0.6667, 0.6667, 0.3455], ["H", 0.8333, 0.0, 0.3455], ["H", 0.6667, 0.1667, 0.3455], ["H", 0.8333, 0.5, 0.3455], ["H", 0.0, 0.8333, 0.3455], ["H", 0.0, 0.3333, 0.3455], ["Si", 0.0001, 0.5026, 0.0012], ["Si", 0.1687, 0.8337, 0.0028], ["Si", 0.0081, 0.0041, 0.9974], ["Si", 0.1663, 0.3396, 0.0007], ["Si", 0.3332, 0.6682, 0.0009], ["Si", 0.3345, 0.1691, 0.0005], ["Si", 0.5005, 0.5019, 0.9964], ["Si", 0.6689, 0.8354, 0.9989], ["Si", 0.4989, 0.0011, 0.0015], ["Si", 0.6702, 0.33, 0.9973], ["Si", 0.8377, 0.668, 0.9992], ["Si", 0.8299, 0.1639, 0.0015], ["C", 0.1679, 0.6663, 0.0158], ["C", 0.334, 0.003, 0.015], ["C", 0.1683, 0.1715, 0.0131], ["C", 0.3365, 0.5021, 0.0137], ["C", 0.5015, 0.8345, 0.0138], ["C", 0.5041, 0.3361, 0.0113], ["C", 0.6685, 0.6667, 0.0118], ["C", 0.838, 0.0001, 0.013], ["C", 0.6656, 0.1662, 0.0145], ["C", 0.8319, 0.4995, 0.0134], ["C", 0.001, 0.8362, 0.0138], ["C", 0.9971, 0.3333, 0.0141], ["Si", 0.167, 0.6662, 0.0565], ["Si", 0.3335, 0.0006, 0.0562], ["Si", 0.1663, 0.1672, 0.0553], ["Si", 0.3345, 0.5003, 0.0554], ["Si", 0.5002, 0.8332, 0.0556], ["Si", 0.5013, 0.3346, 0.0545], ["Si", 0.6667, 0.6661, 0.0546], ["Si", 0.8346, 0.9994, 0.0552], ["Si", 0.6662, 0.1669, 0.0558], ["Si", 0.8325, 0.4995, 0.0553], ["Si", 0.9996, 0.8341, 0.0555], ["Si", 0.9992, 0.3334, 0.0558], ["C", 0.1667, 0.5, 0.0694], ["C", 0.3333, 0.8333, 0.0694], ["C", 0.1667, 1.0, 0.0694], ["C", 0.3333, 0.3333, 0.0694], ["C", 0.5, 0.6667, 0.0694], ["C", 0.5, 0.1667, 0.0694], ["C", 0.6667, 0.5, 0.0694], ["C", 0.8333, 0.8333, 0.0694], ["C", 0.6667, 1.0, 0.0694], ["C", 0.8333, 0.3333, 0.0694], ["C", 0.0, 0.6667, 0.0694], ["C", 0.0, 0.1667, 0.0694], ["Si", 0.1667, 0.5, 0.1113], ["Si", 0.3333, 0.8333, 0.1113], ["Si", 0.1667, 1.0, 0.1113], ["Si", 0.3333, 0.3333, 0.1113], ["Si", 0.5, 0.6667, 0.1113], ["Si", 0.5, 0.1667, 0.1113], ["Si", 0.6667, 0.5, 0.1113], ["Si", 0.8333, 0.8333, 0.1113], ["Si", 0.6667, 1.0, 0.1113], ["Si", 0.8333, 0.3333, 0.1113], ["Si", 0.0, 0.6667, 0.1113], ["Si", 0.0, 0.1667, 0.1113], ["C", 0.1667, 0.6667, 0.1253], ["C", 0.3333, 0.0, 0.1253], ["C", 0.1667, 0.1667, 0.1253], ["C", 0.3333, 0.5, 0.1253], ["C", 0.5, 0.8333, 0.1253], ["C", 0.5, 0.3333, 0.1253], ["C", 0.6667, 0.6667, 0.1253], ["C", 0.8333, 0.0, 0.1253], ["C", 0.6667, 0.1667, 0.1253], ["C", 0.8333, 0.5, 0.1253], ["C", 0.0, 0.8333, 0.1253], ["C", 0.0, 0.3333, 0.1253], ["Si", 0.1667, 0.6667, 0.167], ["Si", 0.3333, 0.0, 0.167], ["Si", 0.1667, 0.1667, 0.167], ["Si", 0.3333, 0.5, 0.167], ["Si", 0.5, 0.8333, 0.167], ["Si", 0.5, 0.3333, 0.167], ["Si", 0.6667, 0.6667, 0.167], ["Si", 0.8333, 0.0, 0.167], ["Si", 0.6667, 0.1667, 0.167], ["Si", 0.8333, 0.5, 0.167], ["Si", 0.0, 0.8333, 0.167], ["Si", 0.0, 0.3333, 0.167], ["C", 1.0, 0.5, 0.1808], ["C", 0.1667, 0.8333, 0.1808], ["C", 0.0, 0.0, 0.1808], ["C", 0.1667, 0.3333, 0.1808], ["C", 0.3333, 0.6667, 0.1808], ["C", 0.3333, 0.1667, 0.1808], ["C", 0.5, 0.5, 0.1808], ["C", 0.6667, 0.8333, 0.1808], ["C", 0.5, 1.0, 0.1808], ["C", 0.6667, 0.3333, 0.1808], ["C", 0.8333, 0.6667, 0.1808], ["C", 0.8333, 0.1667, 0.1808], ["Si", 1.0, 0.5, 0.2226], ["Si", 0.1667, 0.8333, 0.2226], ["Si", 0.0, 0.0, 0.2226], ["Si", 0.1667, 0.3333, 0.2226], ["Si", 0.3333, 0.6667, 0.2226], ["Si", 0.3333, 0.1667, 0.2226], ["Si", 0.5, 0.5, 0.2226], ["Si", 0.6667, 0.8333, 0.2226], ["Si", 0.5, 1.0, 0.2226], ["Si", 0.6667, 0.3333, 0.2226], ["Si", 0.8333, 0.6667, 0.2226], ["Si", 0.8333, 0.1667, 0.2226], ["C", 0.1667, 0.6667, 0.2366], ["C", 0.3333, 0.0, 0.2366], ["C", 0.1667, 0.1667, 0.2366], ["C", 0.3333, 0.5, 0.2366], ["C", 0.5, 0.8333, 0.2366], ["C", 0.5, 0.3333, 0.2366], ["C", 0.6667, 0.6667, 0.2366], ["C", 0.8333, 0.0, 0.2366], ["C", 0.6667, 0.1667, 0.2366], ["C", 0.8333, 0.5, 0.2366], ["C", 0.0, 0.8333, 0.2366], ["C", 0.0, 0.3333, 0.2366], ["H", 0.1667, 0.6667, 0.2602], ["H", 0.3333, 0.0, 0.2602], ["H", 0.1667, 0.1667, 0.2602], ["H", 0.3333, 0.5, 0.2602], ["H", 0.5, 0.8333, 0.2602], ["H", 0.5, 0.3333, 0.2602], ["H", 0.6667, 0.6667, 0.2602], ["H", 0.8333, 0.0, 0.2602], ["H", 0.6667, 0.1667, 0.2602], ["H", 0.8333, 0.5, 0.2602], ["H", 0.0, 0.8333, 0.2602], ["H", 0.0, 0.3333, 0.2602], ["O", 0.8315, 0.1748, 0.6412], ["O", 0.2852, 0.258, 0.7608], ["O", 0.1081, 0.4846, 0.7317], ["Ti", 0.3883, 0.2356, 0.7259], ["N", 0.1643, 0.8202, 0.9654], ["N", 0.1355, 0.4839, 0.9123], ["Ti", 0.6473, 0.6639, 0.6647], ["Ti", 0.1637, 0.6467, 0.8325], ["N", 0.2921, 0.0352, 0.7966], ["Ti", 0.5086, 0.1768, 0.6635], ["Ti", 0.8419, 0.567, 0.7902], ["N", 0.0245, 0.0198, 0.9576], ["Si", 0.15, 0.8672, 0.893], ["Si", 0.5883, 0.0894, 0.7278], ["N", 0.3239, 0.6635, 0.9616], ["O", 0.5444, 0.694, 0.7535], ["O", 0.138, 0.4865, 0.8147], ["Ti", 0.4327, 0.4134, 0.918], ["Ti", 0.2551, 0.9115, 0.7165], ["Ti", 0.0534, 0.2962, 0.832], ["N", 0.3488, 0.1802, 0.6434], ["O", 0.7797, 0.6849, 0.8058], ["O", 0.0537, 0.925, 0.8773], ["Si", 0.3976, 0.8156, 0.875], ["O", 0.1718, 0.7849, 0.7501], ["Ti", 0.1403, 0.5941, 0.7695], ["O", 0.2553, 0.8418, 0.868], ["N", 0.052, 0.6768, 0.8018], ["O", 0.6398, 0.8192, 0.6413], ["O", 0.8665, 0.669, 0.9629], ["O", 0.7931, 0.9336, 0.7861], ["Ti", 0.3329, 0.8867, 0.9414], ["O", 0.7153, 0.6211, 0.7025], ["Si", 0.7197, 0.4955, 0.7232], ["O", 0.4043, 0.8114, 0.9109], ["O", 0.0115, 0.98, 0.6432], ["O", 0.8551, 0.4104, 0.9067], ["O", 0.0191, 0.8202, 0.6928], ["O", 0.398, 0.4092, 0.8191], ["O", 0.3419, 0.6669, 0.8559], ["O", 0.0319, 0.5488, 0.8618], ["O", 0.4956, 0.9957, 0.6416], ["O", 0.2534, 0.0709, 0.7043], ["O", 0.8105, 0.1443, 0.9655], ["O", 0.7929, 0.8942, 0.7295], ["Ti", 0.1043, 0.8757, 0.7863], ["Ti", 0.7576, 0.256, 0.7915], ["Si", 0.1621, 0.5091, 0.9494], ["N", 0.4262, 0.0642, 0.7407], ["O", 0.4816, 0.9956, 0.9651], ["N", 0.4947, 0.5174, 0.9573], ["Ti", 0.1028, 0.2948, 0.8999], ["O", 0.9658, 0.1667, 0.867], ["Si", 0.9051, 0.0082, 0.758], ["O", 0.5596, 0.7067, 0.8173], ["N", 0.6701, 0.8403, 0.9606], ["O", 0.0185, 0.899, 0.8183], ["O", 0.5833, 0.0792, 0.7961], ["O", 0.5557, 0.9335, 0.8629], ["O", 0.3399, 0.6806, 0.642], ["N", 0.5542, 0.7505, 0.6924], ["Ti", 0.4106, 0.9674, 0.7806], ["Ti", 0.7779, 0.2532, 0.9323], ["O", 0.1933, 0.3306, 0.6424], ["O", 0.3254, 0.1652, 0.9644], ["Ti", 0.4998, 0.6891, 0.9413], ["O", 0.7094, 0.3851, 0.8042], ["N", 0.3333, 0.7526, 0.7901], ["O", 0.2754, 0.3306, 0.7074], ["O", 0.5746, 0.3797, 0.7404], ["Si", 0.6097, 0.8104, 0.7267], ["O", 0.8107, 0.4277, 0.7066], ["Ti", 0.9087, 0.3459, 0.7286], ["O", 0.7721, 0.9168, 0.9054], ["Ti", 0.4279, 0.6465, 0.7858], ["N", 0.8303, 0.6962, 0.6449], ["N", 0.0134, 0.9303, 0.7556], ["O", 0.9386, 0.1941, 0.9216], ["Ti", 0.7453, 0.0112, 0.8755], ["N", 0.0161, 0.5222, 0.9626], ["O", 0.1344, 0.8192, 0.6417], ["Si", 0.7362, 0.8098, 0.8131], ["N", 0.8386, 0.6167, 0.7493], ["O", 0.8694, 0.2358, 0.8186], ["O", 0.7255, 0.2099, 0.7475], ["O", 0.6789, 0.1159, 0.9074], ["N", 0.6679, 0.3115, 0.6438], ["Ti", 0.9984, 0.0018, 0.8467], ["N", 0.988, 0.1894, 0.7501], ["Ti", 0.8426, 0.0029, 0.9418], ["Ti", 0.4073, 0.4966, 0.8547], ["O", 0.2139, 0.3804, 0.8629], ["O", 0.262, 0.4927, 0.7697], ["O", 0.16, 0.369, 0.965], ["O", 0.3476, 0.8552, 0.6921], ["O", 0.4448, 0.5814, 0.9057], ["Ti", 0.9027, 0.7848, 0.7271], ["N", 0.7964, 0.9104, 0.845], ["O", 0.9289, 0.4363, 0.772], ["O", 0.9769, 0.4726, 0.6429], ["O", 0.4868, 0.3054, 0.6896], ["N", 0.0534, 0.7, 0.9122], ["Ti", 0.4664, 0.8225, 0.6657], ["N", 0.2372, 0.2494, 0.9176], ["O", 0.9268, 0.2732, 0.6952], ["N", 0.4997, 0.5022, 0.6455], ["O", 0.6828, 0.3129, 0.9615], ["N", 0.2542, 0.9924, 0.9187], ["N", 0.1153, 0.176, 0.817], ["Si", 0.0144, 0.6784, 0.9498], ["Ti", 0.3379, 0.3288, 0.6648], ["Ti", 0.1727, 0.3389, 0.7403], ["O", 0.4826, 0.4118, 0.8774], ["Si", 0.1981, 0.0961, 0.9391], ["O", 0.5773, 0.937, 0.7372], ["Ti", 0.8407, 0.3191, 0.6639], ["Si", 0.0163, 0.5335, 0.8974], ["O", 0.6158, 0.1291, 0.6932], ["Ti", 0.2918, 0.2236, 0.8004], ["Si", 0.9991, 0.8289, 0.6567]]}, "definitions": "The barrier for holes is the channel's valence edge less the insulator's, and that for electrons is the insulator's conduction edge less the channel's. By our own rule, the glass's valence edge passes over one filled level for every 20 anions, which in oxides usually puts it 0.2 to 0.7 eV under the highest, and with nitrogen can put it further. Its conduction edge passes over up to as many empty levels that are spread over fewer than ten atoms.", "run_times": ["r²SCAN and HSE06 on the channel's crystal (8 atoms): 8 s on 16 vCPUs (Intel Xeon).", "melt, quench and vibrations of the glass with PET-MAD, 6 runs (110 atoms): 1,357 to 1,511 s each on 4 vCPUs (Intel Xeon).", "r²SCAN relaxation of the glass in the DFT code, 6 runs (110 atoms): 198 to 431 s each on 16 vCPUs (AMD EPYC, Intel Xeon).", "levels of the glass in the DFT code, once with HSE06 and twice with dielectric-dependent PBE0, 6 runs (110 atoms): 346 to 658 s each on 16 vCPUs (AMD EPYC, Intel Xeon).", "melt and quench of the insulator on the channel with PET-MAD, 10 runs (288 atoms): 726 to 2,466 s each on 16 vCPUs (AMD EPYC, Intel Xeon).", "r²SCAN relaxation of the stack in the DFT code, 10 runs (384 atoms): 196 to 513 s each on 16 vCPUs (AMD EPYC, Intel Xeon)."]}